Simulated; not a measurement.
{"formula": "SmCdB5O10", "space_group": "P2_1/c", "property": "Bader charges", "method": {"name": "r²SCAN, with Bader's analysis of the density", "program": "our DFT code", "known_error": "In our tests on ten compounds of lanthanides with 4f in the core, our DFT code's charge on the lanthanide was 0.03 to 0.08 e higher than VASP's, and no other element's differed by more."}, "notes": ["Sites are numbered by element in the order of the structure's list, and are given only where an element's atoms differ by 0.05 e or more.", "A Bader charge is not an oxidation state: in a salt it's usually smaller, and in an alloy it also counts how the atoms share the space.", "Our own script averages the atoms' charges, and gives any maximum of the density on a bond between two like atoms of a non-metal or metalloid to those atoms.", "The remaining notes are on the crystal's structure and ground state.", "Sm is calculated as trivalent, with its 4f electrons held in the core, so their moment and levels are left out. Its PAW file is pslibrary's, regenerated with an added f projector that was set by agreement with VASP.", "Sm's empty 4f level may really lie below the conduction band, and narrow the gap.", "The gap in r²SCAN is usually too narrow, unless a real 4f level lies inside it."], "structure": {"cell": {"a": 8.578, "b": 7.889, "c": 12.588, "beta": 130.53}, "sites": [["Sm", "4e", 0.0479, 0.1792, 0.2375], ["Cd", "4e", 0.4705, 0.5955, 0.8711], ["B", "4e", 0.077, 0.676, 0.5961], ["B", "4e", 0.1471, 0.6054, 0.9901], ["B", "4e", 0.2789, 0.0309, 0.0578], ["B", "4e", 0.3321, 0.5739, 0.2485], ["B", "4e", 0.4699, 0.1763, 0.9049], ["O", "4e", 0.0225, 0.733, 0.9747], ["O", "4e", 0.1041, 0.1155, 0.9256], ["O", "4e", 0.1257, 0.5611, 0.8776], ["O", "4e", 0.1855, 0.7058, 0.2192], ["O", "4e", 0.2164, 0.5317, 0.6372], ["O", "4e", 0.2904, 0.5327, 0.1178], ["O", "4e", 0.306, 0.0822, 0.7977], ["O", "4e", 0.333, 0.6183, 0.5128], ["O", "4e", 0.4139, 0.1683, 0.4191], ["O", "4e", 0.4585, 0.1387, 0.1484]], "relaxed_in": "r²SCAN", "starting_structure": "a measured one from the Crystallography Open Database"}, "values": {"mean_charges_e": {"Sm": 2.32, "Cd": 1.41, "B": 2.43, "O": -1.59}, "charges_of_unlike_sites_e": {"O1": -1.62, "O2": -1.61, "O3": -1.56, "O4": -1.58, "O5": -1.58, "O6": -1.59, "O7": -1.62, "O8": -1.63, "O9": -1.5, "O10": -1.59}, "mean_basin_volumes_Å3": {"Sm": 15.0, "Cd": 13.8, "B": 1.3, "O": 12.7}}, "ground_state": {"method": "r²SCAN", "program": "our DFT code", "energy_above_hull_meV_per_atom": 0, "magnetic_order_without_4f_moments": "none"}, "run_times": {"this_property": ["Our DFT code, r²SCAN single point with Bader charges (68 atoms, 75 k-points): 76 s on 16 vCPUs (AMD EPYC)."]}}